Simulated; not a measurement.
{"formula": "Sr4Bi2N", "space_group": "I4/mmm", "property": "relaxed structure and formation energy", "method": {"name": "r²SCAN+rVV10", "program": "our DFT code"}, "notes": ["A learned potential took the relaxation's first steps, and DFT finished it. No distortion of lower symmetry was looked for, except any that an order of spins or orbitals brings, so the crystal may be unstable against one.", "The hull is built from a list of measured and predicted phases of these elements, in the same method. Most of those were relaxed by a learned potential and then loosely by DFT, which in a few left the potential's cell as it was.", "Without spin–orbit coupling, which lowers free atoms of Tl, Pb, Bi and Po, the cohesive energy is too high.", "The states at the Fermi level are averaged over about 0.1 eV.", "A label such as Sr1 counts that element's sites, in the structure's order.", "The formation energy is relative to fcc Sr (ferromagnetic in r²SCAN+rVV10, unlike the real metal; the moments lower that metal by about 8 meV per Sr atom), rhombohedral Bi and N₂ molecules.", "Our list of phases has no other structure of this formula, so none was compared."], "values": {"formation_energy_eV_per_atom": -1.037, "energy_above_hull_meV_per_atom": 55, "cohesive_energy_eV_per_atom": 3.56, "band_gap_eV": 0.0, "states_at_fermi_level_per_eV_per_atom": 0.49, "unenhanced_sommerfeld_coefficient_mJ_per_K2_per_mol_of_atoms": 1.14, "density_g_per_cm3": 5.82, "volume_Å3_per_atom": 31.9, "magnetic_order": "none", "list_of_orders": [{"order": "spins opposed in all of the N–N pairs at 9.29 Å (0.2 μB on N)", "energy_meV_per_magnetic_atom": -2.6}, {"order": "no moments", "energy_meV_per_magnetic_atom": 0}], "formation_energy_with_spin_orbit_eV_per_atom": -1.048, "band_gap_with_spin_orbit_eV": 0.0, "states_at_fermi_level_with_spin_orbit_per_eV_per_atom": 0.53, "dimensions_of_bonding": 3, "is_polar": false, "nearest_neighbours_Å": {"Sr–N": 2.55, "Sr–Bi": 3.42}, "neighbours": {"Sr1": "2 N at 2.55 Å (180° apart) and 4 Bi at 3.50 Å", "Sr2": "1 N at 2.75 Å and 5 Bi (1 at 3.42 and 4 at 3.63 Å)", "Bi": "9 Sr (1 at 3.42, 4 at 3.50 and 4 at 3.63 Å)", "N": "6 Sr (4 at 2.55 and 2 at 2.75 Å) [NSr₆ octahedron]"}, "shortest_distances_of_other_pairs_Å": {"Sr–Sr": 3.61}, "lowest_mixture_of_other_formulas": [{"formula": "Sr3BiN", "space_group": "Pm-3m", "share_of_atoms": 0.51, "formation_energy_eV_per_atom": -1.11, "structure_is_from": "the Materials Project"}, {"formula": "Sr4Bi3", "space_group": "Pbam", "share_of_atoms": 0.429, "formation_energy_eV_per_atom": -1.121, "structure_is_by_analogy": true}, {"formula": "SrN2", "space_group": "I4/mmm", "share_of_atoms": 0.061, "formation_energy_eV_per_atom": -0.73, "structure_is_from": "the Materials Project"}], "energy_above_that_mixture_meV_per_atom": 55}, "structure": {"cell": {"a": 5.107, "c": 17.125}, "sites": [["Sr", "4c", 0, 0.5, 0], ["Sr", "4e", 0, 0, 0.1606], ["Bi", "4e", 0, 0, 0.3603], ["N", "2a", 0, 0, 0]], "relaxed_in": "r²SCAN+rVV10", "before_relaxation": {"source": "a calculated one from the Open Quantum Materials Database", "space_group": "I4/mmm", "cell": {"a": 5.137, "c": 17.322}, "sites": [["Sr", "4c", 0, 0.5, 0], ["Sr", "4e", 0, 0, 0.1603], ["Bi", "4e", 0, 0, 0.3601], ["N", "2a", 0, 0, 0]]}}, "notes_on_the_results": {"notes": ["The values with spin–orbit coupling rest on a further run, with no atom moved. All the others leave it out. In our tests on six compounds, our DFT code and VASP differed by 0.01 eV per atom on average in the coupling's effect on the formation energy. The coupling's change in the states at the Fermi level is only rough, above all near a band's edge, since its tetrahedra aren't corrected for the bands' curvature.", "The Sr₄Bi₃ in the mixture lies 22 meV per atom below a measured form, which is in space group I-43d (COD 4344124).", "This is the lowest state found from five collinear starts. The list's distances and energies, per N, are from rougher runs with fewer k-points, on the structure relaxed from parallel spins. With the two compared states relaxed and with the full k-points, none of them keeps its moments."], "on_the_method": {"known_error": "On compounds with a large volume per atom in our tests, it missed measured formation enthalpies by 0.06 eV per atom and volumes by 1.7% on average. Its competing phases and elements may have used any of our builds. Put on one zero, their energies agreed within 0.13 meV per atom in nine of ten, but about one magnetic run in fifty ended in another state."}}, "run_times": {"relaxation_and_ground_state": ["The learned potential PET-MAD, first guess at the structure, which DFT may not use (7 atoms): 12 s on 4 vCPUs (Intel Xeon).", "Our DFT code, r²SCAN+rVV10 single point, 7 runs (7 atoms): from 7 s (147 k-points, light settings) to 19 s (147 k-points, spin-polarised, light settings) on 4 vCPUs (Intel Xeon), summing to 88 s.", "Our DFT code, r²SCAN+rVV10 single point, 7 runs (spin-polarised): from 5 s (14 atoms, 72 k-points, light settings) to 12 s (14 atoms, 196 k-points) on 16 vCPUs (AMD EPYC), summing to 61 s.", "Our DFT code, r²SCAN+rVV10 relaxation (7 atoms, 200 k-points, 4 steps): 7 s on 16 vCPUs (AMD EPYC).", "Our DFT code, r²SCAN+rVV10 single point with band energies (7 atoms, 243 k-points, bands at 111 k-points): 7 s on 16 vCPUs (Intel Xeon).", "Our DFT code, r²SCAN+rVV10 single point with density of states (7 atoms, 147 k-points, 1,176-point k-mesh for the density of states): 11 s on 16 vCPUs (AMD EPYC).", "Our DFT code, r²SCAN+rVV10+SOC single point with density of states (7 atoms, 147 k-points, 1,176-point k-mesh for the density of states): 34 s on 16 vCPUs (Intel Xeon).", "Together these used 39 vCPU-minutes."]}}